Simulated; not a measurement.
{"formula": "ZrSi", "space_group": "Pnma", "property": "relaxed structure and ground state", "method": {"name": "r²SCAN+D3", "program": "dft", "in_general": "The crystal is relaxed with density functional theory in a plane-wave PAW code, using r²SCAN+D3, with spin. That is r²SCAN, a meta-GGA functional, with the D3(BJ) correction for dispersion forces. DFT starts from a learned potential's guess (PET-MAD or PET-OMat) where that lies near the starting structure, and from the starting structure too where the guess goes far. A few collinear magnetic orders are tried wherever a moment survives, and the relaxation keeps the starting symmetry unless such an order lowers it. All this is at 0 K, for perfectly ordered crystals, without zero-point energy, spin–orbit coupling or a Hubbard U. D3 adds an attraction between pairs of atoms, whose strength goes by their elements and their numbers of neighbours. It is used with Becke–Johnson damping and without its three-body term. D4 has one, but its pair terms differ too, since they depend on charges and have other fitted numbers. In the binding between layers, chains or molecules, that difference outweighed the triples in about half of 38 crystals that we compared. For some elements the pairs' strength can change abruptly with the number of neighbours, which put steps of up to 75 meV per atom in the energies of their measured crystals as we scaled the cells. Such steps turned up with Cr, Mn, Fe, Co, Ni, Ge, Mo, Tc, Ru, Pd, In, Sn, W, Re, Tl and Pb, though seldom with some of them."}, "values": {"volume_Å3_per_atom": 17.4, "density_g_per_cm3": 5.69, "formation_energy_eV_per_atom": -1.024, "band_gap_eV": 0.0, "magnetic_order": "none"}, "structure": {"cell": {"a": 6.967, "b": 3.775, "c": 5.292}, "sites": [["Zr", "4c", 0.1754, 0.25, 0.1248], ["Si", "4c", 0.0427, 0.25, 0.6368]], "relaxed_in": "r²SCAN+D3", "starting_structure": "a calculated one from the Materials Project", "before_relaxation": {"space_group": "Pnma", "cell": {"a": 7.007, "b": 3.793, "c": 5.317}, "sites": [["Zr", "4c", 0.1752, 0.25, 0.1246], ["Si", "4c", 0.0427, 0.25, 0.6369]]}}, "notes_on_the_results": {"notes": ["Relaxed ZrSi: space group Pnma, 8 atoms in the primitive cell, 17.40 Å³ per atom, 5.69 g/cm³", "Neighbours: Zr has 7 Si at 2.72 to 2.91 Å and 6 Zr (2 at 3.36 and 4 at 3.41 Å). Si has 2 Si at 2.45 Å (101° apart) and 7 Zr at 2.72 to 2.91 Å.", "Formation energy: −1.024 eV per atom, from ω-Zr (space group P6/mmm; r²SCAN+D3 puts this form 16 meV per atom lower than hcp Zr) and Si (space group Fd-3m).", "Magnetism: no moments. No lower state came from starting with parallel spins.", "Band gap (r²SCAN+D3): none, as the valence and conduction bands overlap, by at least 0.65 eV. The density of states at the Fermi level, averaged over about 0.1 eV, is 0.22 per eV per atom."]}, "run_times": {"this_calculation": ["r²SCAN+D3 single point, 5 runs (8 atoms): from 5 s (240 k-points, light settings) to 10 s (630 k-points) on 4 vCPUs, summing to 38 s.", "r²SCAN+D3 relaxation (8 atoms, 280 k-points, 6 steps): 5 s on 16 vCPUs (AMD EPYC).", "r²SCAN+D3 single point with band energies, 2 runs (8 atoms, 320 k-points): 4 s (bands at 282 k-points) and 7 s (bands at 880 k-points) on 16 vCPUs (AMD EPYC).", "r²SCAN+D3 single point with band energies, 2 runs (8 atoms, 320 k-points): 11 s (bands at 27 k-points) and 11 s (bands at 30 k-points) on 4 vCPUs (AMD EPYC).", "s-dftd3, D3 dispersion energies at several volumes (8 atoms): 2 s on 4 vCPUs (AMD EPYC).", "Together these used 8.4 vCPU-minutes."]}}